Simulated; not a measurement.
{"material": "amorphous SiO₂/largely crystalline HfO₂ with an oxide layer of 75% La and 25% Al", "family": "dipole layers between amorphous silica and largely crystalline hafnia", "design": {"dopant": "La", "codopant": "Al", "share": 25}, "added_cations_1e14_per_cm2": {"Al": 1.81, "La": 5.44}, "method": "Learned potentials made this structure. NEP89 quenched the two films, and PET-MAD relaxed them, and then, with every mass set to 25 u, melted the middle of the stack at 5000 K, held it at 3200 K for 4.5 ps, cooled it to 1400 K in 9 ps and then to 100 K, and relaxed it. r²SCAN at 500 eV (PAW, Γ point, dipole correction) then relaxed it for up to 12 steps, towards 0.12 eV/Å. Atoms tagged 0 stayed where the potentials put them, and those tagged 2 moved as one body. The undoped stacks' and crystalline oxides' values were calculated beforehand in the DFT code, with the same PAW files. A threshold shift is the vacuum step of a blank, which is the same stack with a layer of HfO₂, less this stack's.", "check_against_measurements": "This method missed its check: for six elements, differences between mean shifts were 0.32 V off, where 0.25 was allowed and predicting no change gives 0.44. That supports a large change's direction, and not its size. The other quantities are unchecked. Measured with Al alone, in other stacks: +40 mV for each 10¹⁴/cm² (Suarez-Segovia et al., IEEE Electron Device Letters), and +0.12 V for 0.56 nm of its oxide (Zheng et al., IEEE Transactions on Electron Devices, 2022).", "limits": "There is no silicon channel, gate metal or fixed charge, and the layer was put at the interface by hand. The potentials have no explicit long-range electrostatics. PET-MAD's energies favour large dipoles more than r²SCAN's do, so it probably exaggerates differences between layers. The slab's free faces can set its gap. The melt's height is fixed by an assumed volume for each oxide, which the added thickness mostly repeats.", "note": "This is one small glass. Its step scatters from glass to glass by 0.6 to 1.2 V, depending on the layer, so only the mean of many is a prediction. A state's shares are as the DFT code divides it among the atoms, and another division would give other shares.", "zero_of_the_shifts": "The blank only adds HfO₂ to HfO₂, which should shift nothing, yet its vacuum step lies 0.26 ± 0.05 V from that of the stack with no layer, for an unknown cause. So the zero of these shifts is unsure by about that much, and those from the blank were mostly more negative than the measured ones.", "threshold_shift_of_all_cells_V": {"mean": -0.486, "standard_error": 0.073, "cells": 128, "mean_from_the_stack_with_no_layer": -0.221}, "r2SCAN": {"vacuum_step_hafnia_less_silica_eV": -1.3, "slab_gap_eV": 4.224, "highest_filled_state_shares": {"Si": 0.0, "O": 0.82, "Hf": 0.01, "Al": 0.0, "La": 0.16}, "lowest_empty_state_shares": {"Si": 0.01, "O": 0.37, "Hf": 0.33, "Al": 0.0, "La": 0.28}, "threshold_shift_V": -0.553, "largest_force_left_eV_per_angstrom": 0.181, "dopants": {"Al": {"effective_coordination_number": 3.91, "oxygen_bond_angstrom": 1.759, "share_of_its_oxygens_on_Si": 0.62, "share_of_its_oxygens_on_Hf": 0.38}, "La": {"effective_coordination_number": 4.98, "oxygen_bond_angstrom": 2.405, "share_of_its_oxygens_on_Si": 0.41, "share_of_its_oxygens_on_Hf": 0.55}}, "Si_O_Si_bridges": 42, "oxygens_on_one_Si": 12, "O_O_bonds": 0}, "structure_from_the_learned_potentials": {"cell_angstrom": [10.5, 10.5, 29.0], "elements": "Si Si Si O O O O O Si O O O O O O O O O Si O Si O O O Si O O O O O Si O Si O O Si Si O Si Si Si O O O Si O O O Si O O Si O Si Si O O O O O O O O Si O O O Si Si O Si Si Hf O O Hf Hf O Hf O O O O O O Hf O Hf O Hf Hf O O Hf Hf O O O O Hf O O Hf O O O O Hf Hf Hf O Hf O O O O O Hf O O O O O Hf O Hf Hf O Hf O O O Hf O Hf O O O O O Hf O O O Al O O La O La La La O La O La O O O O Al O O O", "tags": "10100011001001011011010010101011010110001111011001101101000110010101100012212221222112122222121212221112112111221111212111212122111122222121112111111111111111111111", "positions_angstrom": [[6.353, 7.096, 10.761], [5.356, 6.507, 5.709], [5.514, 1.548, 9.085], [4.18, 5.397, 5.548], [1.628, 4.806, 5.477], [1.114, 8.47, 7.643], [3.933, 5.154, 10.2], [3.705, 3.242, 15.286], [8.049, 5.33, 5.921], [6.78, 2.412, 8.374], [0.276, 2.138, 14.156], [6.089, 2.103, 5.857], [2.906, 4.525, 7.772], [2.749, 1.996, 13.14], [0.042, 10.028, 5.845], [10.427, 5.1, 11.761], [4.142, 4.255, 12.776], [6.75, 5.894, 5.116], [2.893, 5.594, 9.001], [6.958, 8.544, 11.387], [1.043, 8.726, 6.051], [7.635, 0.483, 11.616], [2.514, 9.02, 5.492], [9.442, 9.755, 8.177], [0.416, 1.877, 9.373], [4.476, 9.098, 7.395], [5.407, 7.835, 9.67], [7.927, 3.803, 6.429], [0.789, 0.304, 12.39], [8.487, 1.21, 6.626], [0.364, 4.733, 10.248], [1.632, 0.87, 9.982], [0.017, 8.71, 8.801], [3.24, 8.225, 13.926], [3.513, 2.834, 5.835], [1.45, 1.19, 13.641], [6.387, 10.123, 11.083], [0.571, 7.324, 5.391], [4.574, 1.642, 6.208], [4.758, 7.742, 8.229], [3.982, 2.936, 13.736], [9.473, 1.9, 10.038], [5.332, 2.007, 13.541], [5.956, 0.022, 9.57], [0.358, 5.767, 5.83], [1.063, 3.338, 9.797], [0.349, 9.191, 10.315], [5.62, 6.753, 7.292], [9.351, 6.058, 8.355], [2.587, 9.123, 11.525], [9.419, 4.813, 9.415], [4.083, 9.208, 5.814], [1.457, 5.819, 9.727], [2.328, 7.909, 12.634], [9.804, 0.37, 7.048], [9.636, 7.404, 9.155], [4.896, 7.964, 5.09], [0.142, 5.61, 7.45], [4.504, 1.344, 7.813], [5.102, 10.255, 12.123], [0.722, 7.827, 12.905], [0.369, 1.413, 7.753], [4.37, 0.25, 5.391], [4.04, 5.519, 11.779], [9.456, 5.36, 5.094], [2.765, 6.437, 12.136], [3.315, 7.041, 8.396], [1.452, 10.158, 11.008], [5.372, 0.384, 13.593], [8.207, 6.273, 7.241], [3.06, 4.377, 6.149], [7.349, 2.369, 6.838], [6.46, 7.518, 18.169], [9.949, 5.167, 23.854], [6.452, 7.974, 23.909], [7.176, 0.097, 16.051], [1.202, 9.125, 23.478], [9.951, 10.417, 23.855], [8.2, 3.874, 23.483], [1.395, 1.091, 17.914], [1.201, 7.655, 22.088], [1.199, 5.13, 21.896], [2.949, 5.167, 23.849], [3.042, 6.457, 20.218], [7.642, 5.736, 17.768], [2.951, 1.291, 22.379], [6.657, 2.098, 16.476], [8.203, 9.124, 23.482], [6.448, 2.724, 23.91], [6.45, 1.288, 22.385], [1.2, 3.875, 23.477], [8.198, 2.403, 22.096], [7.723, 3.302, 19.419], [2.951, 6.541, 22.379], [8.356, 5.124, 19.711], [4.709, 10.38, 21.897], [7.736, 8.345, 19.35], [2.952, 7.977, 23.905], [4.706, 5.131, 21.898], [4.701, 3.875, 23.48], [5.394, 3.746, 18.204], [2.792, 4.07, 19.212], [1.162, 0.312, 19.721], [8.201, 7.654, 22.093], [4.746, 1.015, 18.205], [10.365, 5.374, 14.355], [8.2, 5.128, 21.899], [3.07, 7.76, 18.36], [1.161, 5.314, 19.681], [6.75, 4.259, 16.54], [4.703, 7.655, 22.091], [9.948, 1.289, 22.382], [2.971, 1.228, 20.29], [9.693, 7.964, 16.114], [9.892, 1.119, 20.32], [6.425, 6.038, 20.103], [8.2, 10.378, 21.9], [6.564, 1.968, 18.576], [6.45, 5.165, 23.857], [8.585, 7.317, 13.238], [6.782, 10.138, 14.041], [4.614, 6.357, 18.042], [1.199, 10.38, 21.895], [9.457, 3.622, 14.139], [9.954, 7.976, 23.906], [4.441, 10.372, 19.816], [4.704, 9.125, 23.48], [1.198, 2.404, 22.088], [8.52, 10.096, 19.767], [6.656, 8.609, 16.451], [6.44, 0.753, 20.224], [10.147, 4.485, 18.696], [6.452, 6.538, 22.383], [4.701, 2.405, 22.09], [9.95, 6.54, 22.381], [6.451, 10.415, 23.858], [2.952, 10.417, 23.848], [8.068, 3.549, 12.888], [2.949, 2.727, 23.903], [10.284, 9.47, 18.997], [4.553, 5.109, 19.636], [9.938, 6.33, 20.338], [9.951, 2.726, 23.907], [7.89, 0.408, 18.011], [10.126, 6.43, 12.952], [2.615, 9.297, 19.564], [8.609, 3.941, 15.898], [0.176, 9.83, 16.641], [6.139, 5.52, 15.26], [10.048, 5.954, 16.661], [9.004, 9.708, 12.896], [7.601, 3.314, 10.689], [1.777, 0.088, 14.797], [6.494, 7.392, 14.162], [2.685, 8.785, 16.683], [3.146, 2.531, 17.433], [5.38, 2.434, 10.387], [7.23, 5.874, 10.343], [8.927, 0.137, 15.27], [4.973, 8.696, 18.868], [3.118, 9.457, 15.137], [5.353, 6.529, 12.02], [1.454, 6.546, 18.113], [4.529, 10.455, 14.926]]}, "structure_after_r2SCAN": {"cell_angstrom": [10.5, 10.5, 29.0], "elements": "Si Si Si O O O O O Si O O O O O O O O O Si O Si O O O Si O O O O O Si O Si O O Si Si O Si Si Si O O O Si O O O Si O O Si O Si Si O O O O O O O O Si O O O Si Si O Si Si Hf O O Hf Hf O Hf O O O O O O Hf O Hf O Hf Hf O O Hf Hf O O O O Hf O O Hf O O O O Hf Hf Hf O Hf O O O O O Hf O O O O O Hf O Hf Hf O Hf O O O Hf O Hf O O O O O Hf O O O Al O O La O La La La O La O La O O O O Al O O O", "tags": "10100011001001011011010010101011010110001111011001101101000110010101100012212221222112122222121212221112112111221111212111212122111122222121112111111111111111111111", "positions_angstrom": [[6.664, 7.164, 10.469], [5.356, 6.507, 5.709], [5.518, 1.533, 9.068], [4.18, 5.397, 5.548], [1.628, 4.806, 5.477], [1.114, 8.47, 7.643], [4.189, 5.113, 10.035], [4.141, 3.224, 15.051], [8.049, 5.33, 5.921], [6.78, 2.412, 8.374], [0.844, 2.23, 13.817], [6.089, 2.103, 5.857], [2.906, 4.525, 7.772], [3.293, 1.951, 12.872], [0.042, 10.028, 5.845], [10.648, 5.007, 11.753], [4.615, 4.255, 12.592], [6.75, 5.894, 5.116], [3.004, 5.573, 8.992], [7.228, 8.607, 11.126], [1.043, 8.726, 6.051], [7.705, 0.606, 11.335], [2.514, 9.02, 5.492], [9.442, 9.755, 8.177], [0.645, 1.76, 9.362], [4.476, 9.098, 7.395], [5.44, 7.859, 9.651], [7.927, 3.803, 6.429], [1.333, 0.268, 12.198], [8.487, 1.21, 6.626], [0.498, 4.65, 10.184], [1.973, 0.791, 9.72], [0.017, 8.71, 8.801], [3.754, 8.346, 13.629], [3.513, 2.834, 5.835], [1.986, 1.189, 13.415], [6.509, 10.118, 10.919], [0.571, 7.324, 5.391], [4.574, 1.642, 6.208], [4.758, 7.742, 8.229], [4.459, 2.922, 13.517], [9.846, 1.567, 10.272], [5.848, 2.043, 13.356], [5.974, -0.013, 9.442], [0.358, 5.767, 5.83], [1.199, 3.25, 9.768], [0.529, 9.249, 10.257], [5.62, 6.753, 7.292], [9.351, 6.058, 8.355], [2.996, 9.037, 11.132], [9.567, 4.725, 9.387], [4.083, 9.208, 5.814], [1.604, 5.754, 9.778], [2.822, 7.952, 12.382], [9.804, 0.37, 7.048], [9.755, 7.374, 9.189], [4.896, 7.964, 5.09], [0.142, 5.61, 7.45], [4.504, 1.344, 7.813], [5.37, 10.207, 12.097], [1.23, 7.907, 12.666], [0.369, 1.413, 7.753], [4.37, 0.25, 5.391], [4.474, 5.493, 11.587], [9.456, 5.36, 5.094], [3.254, 6.449, 11.998], [3.315, 7.041, 8.396], [1.838, 10.098, 10.778], [5.849, 0.427, 13.476], [8.207, 6.273, 7.241], [3.06, 4.377, 6.149], [7.349, 2.369, 6.838], [7.322, 7.452, 17.836], [10.827, 5.055, 23.566], [7.331, 7.862, 23.621], [7.957, 0.042, 15.754], [2.081, 9.013, 23.19], [10.829, 10.305, 23.567], [9.078, 3.762, 23.195], [2.22, 0.943, 17.642], [2.079, 7.543, 21.8], [2.078, 5.018, 21.608], [3.828, 5.055, 23.562], [3.912, 6.368, 19.929], [8.483, 5.638, 17.509], [3.829, 1.179, 22.092], [7.5, 2.043, 16.172], [9.081, 9.012, 23.195], [7.326, 2.612, 23.622], [7.328, 1.176, 22.097], [2.079, 3.763, 23.19], [9.077, 2.291, 21.808], [8.586, 3.196, 19.153], [3.83, 6.429, 22.092], [9.214, 5.017, 19.441], [5.588, 10.268, 21.609], [8.514, 8.312, 19.067], [3.83, 7.865, 23.617], [5.584, 5.019, 21.61], [5.58, 3.763, 23.192], [6.262, 3.65, 17.926], [3.672, 3.964, 18.97], [2.03, 0.172, 19.45], [9.08, 7.542, 21.806], [5.648, 0.893, 17.921], [10.94, 5.592, 14.135], [9.078, 5.016, 21.612], [3.9, 7.665, 18.069], [2.034, 5.186, 19.404], [7.603, 4.217, 16.244], [5.582, 7.543, 21.804], [10.827, 1.177, 22.094], [3.852, 1.108, 19.991], [10.233, 7.883, 16.259], [10.771, 1.023, 20.04], [7.29, 5.951, 19.834], [9.078, 10.266, 21.612], [7.44, 1.885, 18.27], [7.328, 5.053, 23.569], [9.066, 7.514, 12.924], [7.302, 10.226, 13.802], [5.472, 6.272, 17.741], [2.078, 10.268, 21.608], [10.139, 3.782, 13.68], [10.832, 7.864, 23.618], [5.326, 10.254, 19.525], [5.583, 9.013, 23.192], [2.077, 2.292, 21.801], [9.362, 10.022, 19.493], [7.355, 8.575, 16.119], [7.329, 0.661, 19.926], [11.012, 4.352, 18.441], [7.33, 6.426, 22.096], [5.58, 2.293, 21.802], [10.828, 6.428, 22.094], [7.33, 10.303, 23.571], [3.83, 10.305, 23.56], [8.52, 3.393, 12.773], [3.827, 2.615, 23.616], [11.124, 9.345, 18.785], [5.428, 5.033, 19.335], [10.806, 6.222, 20.048], [10.83, 2.614, 23.619], [8.804, 0.328, 17.674], [10.578, 6.602, 12.767], [3.493, 9.172, 19.313], [9.42, 3.949, 15.532], [0.786, 9.774, 16.424], [6.914, 5.511, 15.024], [10.884, 5.874, 16.452], [9.406, 9.942, 12.4], [7.783, 2.999, 10.722], [2.319, 0.126, 14.596], [7.014, 7.419, 13.93], [3.325, 8.701, 16.43], [3.966, 2.388, 17.212], [5.442, 2.353, 10.414], [7.607, 6.128, 9.794], [9.625, -0.038, 14.824], [5.807, 8.599, 18.527], [3.659, 9.49, 14.924], [5.873, 6.39, 11.756], [2.333, 6.39, 17.826], [5.053, 10.512, 14.823]]}, "run_times": ["melt and quench of 2 cells with the learned potential PET-MAD, 64 runs (164 atoms): 2,437 to 4,564 s each on 4 vCPUs (AMD EPYC, Intel Xeon).", "r²SCAN relaxation, 128 runs (164 atoms): 139 to 1,220 s each on 16 vCPUs (AMD EPYC, Intel Xeon).", "HSE06 single point, 4 runs (164 atoms): 522 to 1,167 s each on 16 vCPUs (AMD EPYC, Intel Xeon)."]}